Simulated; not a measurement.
{"material": "amorphous Al₁O₀.₆N₀.₆ on monolayer WSe₂", "family": "amorphous insulators on monolayer channels", "design": {"channel": "WSe2", "host": "Al", "guest": null, "share": 0.3, "nitrogen": 0.5}, "what": "band alignment of amorphous Al₁O₀.₆N₀.₆ and monolayer WSe₂, as the mean of 13 stacks", "method": "A stack is periodic, with one perfect trigonal prismatic sheet of 12 formula units between the two faces of a film of the insulator. The film was melted and quenched alone by the learned potential PET-MAD, with every mass set to 25 u, and four hydrogens on each face, which extra anions balance (two H₂O in an oxide). Restraints kept it within 21 Å, the anions apart, and each hydrogen on an anion near its face. That potential, with D3's dispersion, laid the sheet on the film and set the stack's height. Then r²SCAN+rVV10 relaxed its atoms for up to about eight steps at Γ, and r²SCAN at one other k-point lined up the sheet and the film's middle by the potentials at their atoms. The insulator's edges are medians over 6 cells of the glass alone, which PET-MAD quenched and r²SCAN relaxed. They are from PBE0 with 1/ε∞ of exact exchange, in one snapshot of PET-MAD's zero-point and 300 K vibrations. The sheet is cut from the 2H crystal, as r²SCAN+rVV10 relaxes that. Its edges are the free sheet's in HSE06, each moved as spin–orbit coupling moves r²SCAN's. The code is our DFT code, but for the crystal, the spin–orbit shifts and the glass's ε∞, which are VASP's. VASP is version 6.6.1, in our patched build r9 for the channel, and our patched build r10 for the permittivity. Stacks and cells of the glass are tested by their structures, with limits of our own, and those that fail are left out of the means. A stack fails if its film flew apart in the melt, if its film is polarised, if it holds a molecule of N₂, or if it partly crystallised. A cell of the glass fails for either of the last two reasons, and also counts as partly crystallised if neighbouring cations' bond-order vectors q₆ overlap by over 0.5 on average. One with a bond between two anions is also run in r²SCAN on 2×2×2 k-points, and fails unless it has a gap of at least 0.5 eV there. Any that fail several tests are counted under only one. The method's own check against measurements was made without these tests. A film counts as polarised if its ions' formal charges, such as −2 for O, add up to a dipole of over 15 e Å, or if its potential varies by over 1 eV with depth. That potential is r²SCAN's at the atoms, less the bulk glass's, averaged over each of six layers 3 Å deep, and without the part that the two surfaces share in the median of this design's films. PET-MAD gives forces in two ways, as the gradient of its energy and by a quicker direct prediction, which needn't agree with it. The glass alone was quenched with the gradient. The stacks, and the glasses in the method's own check against measurements, were quenched with the direct forces. The optical permittivity is from r²SCAN in VASP.", "check_against_measurements": {"summary": "This method failed its check, against 20 barriers for holes by photoemission on MoS₂ and WS₂ of one or more layers. A change of insulator was 1.31 eV off (root mean square), where 0.5 was allowed and predicting no change gives 1.28. The values were 1.0 eV off, and the worst, one each of TiO₂ and ZnO, 2.5 eV. Three changes of channel on silica were 0.95 eV off, against 0.57. Six conduction edges by internal photoemission were from 0.4 eV too low to 1.4 eV too high. These figures are from before hydrogen was tethered to the anions in the melt. The channel's gap, which the barrier for electrons subtracts, is unchecked, as are the density, the permittivity and the bonds.", "properties": {}}, "caveats": ["A stack has a gap if r²SCAN gives it over 0.3 eV at its one k-point. The others are averaged in, and the mean is unsound if they are the majority.", "By our own rule, a cell is partly crystallised if its cations' strongest Bragg peak is over half a perfect crystal's. Glassy ones have 0.15 to 0.4 of it, and some lie between.", "The hybrid's gaps of these glasses can miss those of real films by about 2 eV either way. Silica's is 9.9 eV against a measured 8.9 (Afanas'ev and Stesmans, 2000).", "The quick quench leaves defects in some films, such as molecules of water, or silicon with under four anions."], "caution": "Some of these results are doubtful; see the notes after them.", "percent_of_stacks_with_a_gap": 100.0, "channel_gap_ev": 1.763, "values": {"electron_barrier_ev": 1.199, "hole_barrier_ev": 2.036, "insulator_gap_ev": 4.998, "density_g_cm3": 3.007, "optical_permittivity": 3.534}, "standard_errors_of_sampling": {"electron_barrier_ev": 0.101, "hole_barrier_ev": 0.112, "insulator_gap_ev": 0.116, "density_g_cm3": 0.029, "optical_permittivity": 0.027}, "standard_deviation_between_stacks_ev": 0.275, "with_the_glass_edges_from": {"r2scan": {"electron_barrier_ev": 0.73, "hole_barrier_ev": 0.799}, "hse06": {"electron_barrier_ev": 0.884, "hole_barrier_ev": 1.462}, "dielectric_dependent_pbe0_at_rest": {"electron_barrier_ev": 1.311, "hole_barrier_ev": 2.04}}, "tests_of_the_structures": {"stacks": {"calculated": 16, "passed": 13, "polarised": 3}, "cells_of_the_glass": {"calculated": 6, "passed": 6}}, "estimate_for_four_sheets": {"how": "No such stack was calculated. Four free sheets' edges are placed by the potentials at their outermost sheet's atoms, in the monolayer's line-up. They are from a 6×6 k-mesh, which can widen the gap by about 0.1 eV.", "electron_barrier_ev": 1.315, "hole_barrier_ev": 2.093, "channel_gap_ev": 1.59}, "definitions": "The barrier for holes is the channel's valence edge less the insulator's, and that for electrons is the insulator's conduction edge less the channel's. By our own rule, the glass's valence edge passes over one filled level for every 20 anions, which in oxides usually puts it 0.2 to 0.7 eV under the highest, and with nitrogen can put it further. Its conduction edge passes over up to as many empty levels that are spread over fewer than ten atoms.", "notes_on_the_results": {"caveats": ["The barriers rest on the dipoles of the film's faces, which the potential and the assumed amount of hydrogen set, and the standard errors leave that out. The potential feels no long-range field, and nothing keeps a film unpolarised. So a stack's barriers are for the film's middle, between faces whose own can differ by up to 1 eV in the stacks that count. An insulator that is grown on a sheet may meet it quite differently, and its screening of the sheet's gap isn't included."]}, "run_times": ["r²SCAN and HSE06 on the channel in our DFT code, 2 runs (3 to 12 atoms): 24 to 45 s each on 16 vCPUs (AMD EPYC, Intel Xeon).", "melt and quench of the film with PET-MAD, 16 runs (174 atoms): 2,752 to 4,100 s each on 4 vCPUs (AMD EPYC).", "relaxation of the sheet on the film with PET-MAD and D3, 16 runs (210 atoms): 309 to 1,472 s each on 4 vCPUs (AMD EPYC, Intel Xeon).", "r²SCAN+rVV10 relaxation of the stack in our DFT code, 16 runs (210 atoms): 64 to 132 s each on 16 vCPUs (AMD EPYC, Intel Xeon).", "melt, quench and vibrations of the glass with PET-MAD, on its energy's gradient, 6 runs (132 atoms): 3,663 to 5,017 s each on 4 vCPUs (Intel Xeon).", "r²SCAN relaxation of the glass in our DFT code, 6 runs (132 atoms): 74 to 415 s each on 16 vCPUs (AMD EPYC, Intel Xeon).", "levels of the glass in our DFT code, once with HSE06 and twice with dielectric-dependent PBE0, 6 runs (132 atoms): 124 to 283 s each on 16 vCPUs (AMD EPYC)."]}